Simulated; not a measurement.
{"formula": "Rb2RhS2", "space_group": "Immm", "property": "refractive index and optical absorption", "method": {"name": "r²SCAN+rVV10 by independent particles, moved to HSE06's gap, without excitons, local fields, phonons or spin–orbit coupling", "program": "dft", "known_error": "We have no test on magnets, and in our tests on 54 other crystals with direct gaps over 1.2 eV, it missed the refractive index measured below the gap by 3% on average."}, "notes": ["The onsets share the error of HSE06's gap. In our one test on a magnet of a 4d or 5d metal HSE06's gap was about 2 eV wider than the measured one, and in 44 magnetic insulators of 3d metals it missed by 0.7 eV on average.", "The remaining notes are on the crystal's structure and ground state.", "r²SCAN+rVV10 can choose the wrong magnetic order, or give one to a crystal that really has none."], "caution": "Some of these results are doubtful; see the notes after them.", "values": {"refractive_index_at_long_wavelengths": 2.73, "electronic_permittivity": 8.12, "refractive_index_at_589_nm": 1.58, "refractive_index_at_589_nm_by_polarisation": {"along a": 0.27, "along b": 2.42, "along c": 2.02}, "birefringence_at_long_wavelengths": 1.862, "birefringence_at_589_nm": 2.145, "abbe_number": null, "onset_of_direct_absorption_at_1_per_μm_eV": 1.43, "onset_above_band_gap_eV": 0.07, "onset_of_direct_absorption_at_10_per_μm_eV": 1.53, "direct_absorption_at_589_nm_per_μm": null, "efficiency_of_an_ideal_solar_cell_0.5_μm_thick_by_direct_absorption_percent": 31.1}, "structure": {"cell": {"a": 3.626, "b": 7.291, "c": 9.74}, "sites": [["Rb", "4i", 0, 0, 0.3131], ["Rh", "2b", 0, 0.5, 0.5], ["S", "4g", 0, 0.2057, 0]], "relaxed_in": "r²SCAN+rVV10", "starting_structure": "a calculated one from the Alexandria database"}, "ground_state": {"method": "r²SCAN+rVV10", "program": "dft", "energy_above_hull_meV_per_atom": 19, "magnetic_order": "antiferromagnetic"}, "notes_on_the_results": {"notes": ["Every transition is moved up by 1.09 eV, which makes the least direct gap 1.39 eV, as in HSE06. The band gap in HSE06 is 1.36 eV, and without phonons nothing is absorbed between the two.", "The transition across r²SCAN+rVV10's least direct gap is forbidden or nearly so: its Kane energy 2|p|²/m is under 0.01 eV. No transition at that point up to 3.0 eV higher has a mean Kane energy of 1 eV.", "Some polarisation reaches 1 per μm at 1.40 eV, and at 1.56 eV all of them do, a spread of 0.16 eV. By axis, it is first reached at 1.40 eV along a, 1.52 eV along b and 1.56 eV along c.", "Up to 8 eV, the mean ε₂, smoothed by 0.1 eV, has 6 peaks, of which the lowest in energy and the most prominent are 24 at 1.7 eV, 8.0 at 4.6 eV, 5.0 at 5.9 eV and 4.5 at 7.5 eV.", "Light of 589 nm lies above the direct gap, so the index there is the real part of a complex one, which we haven't tested and which can change fast with the wavelength. The mean index doesn't rise from 656 nm to 486, where it is 1.95 and 1.64, so it has no Abbe number.", "The mean indices, the absorption, its onsets and the efficiency are from n and k averaged over the three principal polarisations, whose permittivities are the eigenvalues of the complex tensor. The electronic permittivity is the mean of those eigenvalues in the static limit, and so needn't be the mean index squared. At 589 nm the three polarisations have indices of 0.28, 2.02 and 2.42, and coefficients 4πk/λ of 79, 3.9 and 2.7 per μm. Where the polarisations differ much, a real film or powder can be far from their mean, depending on its grains' size and orientation. For the first polarisation, ε₁ is negative, and a flat face would reflect 93% of the light, so the coefficient says how fast light dies away inside the crystal, and not how much of a beam is absorbed. No mean absorption is given at that wavelength, since at least one polarisation both absorbs and has a negative ε₁, with a reflectance of over 90%, so its coefficient is no fair measure of its absorption. Strong transitions at lower photon energies push at least one polarisation's ε₁ near or below zero there. Local fields and those transitions' lifetimes would move and weaken that resonance, so the values at this wavelength are only rough.", "Sunlight (AM1.5G) offers 34.2 mA/cm² above the band gap of 1.36 eV, of which a film 500 nm thick on a mirror, with no reflection at its front, absorbs 31.7. With only the radiative loss of a perfect absorber with that gap, a film's efficiency would be 31.1%. That is as uncertain as the absorption near the edge.", "The shift exceeds the gap that it corrects, so the strength of the absorption near the edge is uncertain. Where that absorption is strong, the index is uncertain too, even at long wavelengths. In a magnet one shift for all transitions is crude, and those within an ion's own shell, which colour many such crystals, are missing. Its magnetic order, with its orbitals, has less symmetry than the given structure, and so adds to any difference between polarisations. Domains, or warmth, would average that part out.", "The order of its spins splits polarisations that the given structure makes alike, so the spread of the onsets is unsure, and the birefringence may owe something to that order.", "HSE06 can hold up moments and open a false gap in a compound of a 4d or 5d metal that is really a metal, as many ruthenates and molybdates are.", "The remaining notes are on the crystal's structure and ground state.", "In its magnetic order, a distortion strains the crystal by up to 0.4% and shifts atoms by up to 0.01 Å, which is averaged out in the structure that is given.", "Calculated moments can open a gap as narrow as this crystal's in one that is really a metal, as r²SCAN's do in TaSe₂, though a real gap may also be wider.", "The ground state leaves out spin–orbit coupling, which is strong on Rh, and can change or remove the moments, and with them the order and any gap."]}, "run_times": {"this_property": ["HSE06 single point with band energies (20 atoms, 18 k-points, bands at 7 k-points, spin-polarised): 84 s on 32 vCPUs (Intel Xeon).", "r²SCAN+rVV10 single point with independent-particle optics (20 atoms, 192 k-points, 48-point k-mesh for the optics, 207 bands, k·p interpolation between the k-points, spin-polarised): 2.4 min on 16 vCPUs (Intel Xeon).", "r²SCAN+rVV10 single point with independent-particle optics (20 atoms, 192 k-points, 1 k-point for the optics, 46 empty bands, spin-polarised): 3.4 min on 16 vCPUs (Intel Xeon).", "Together these used 2.3 vCPU-hours."]}}